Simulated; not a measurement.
{"formula": "MgGa5", "space_group": "C2/m", "property": "Bader charges", "method": {"name": "r²SCAN, with Bader's analysis of the density", "program": "our DFT code", "known_error": "In our tests on over 100 crystals, our DFT code's and VASP's mean charges of an element differed by 0.01 e in the median, and by about 0.3 e at most, in perchlorates, where our DFT code's match a calculation with all the electrons."}, "notes": ["Sites are numbered by element in the order of the structure's list, and are given only where an element's atoms differ by 0.05 e or more.", "A Bader charge is not an oxidation state: in a salt it's usually smaller, and in an alloy it also counts how the atoms share the space.", "Our own script averages the atoms' charges, and gives any maximum of the density on a bond between two like atoms of a non-metal or metalloid to those atoms.", "Electrons between the atoms, as in an electride, count as an atom's unless the density has a maximum there."], "structure": {"cell": {"a": 10.449, "b": 4.053, "c": 5.69, "beta": 115.25}, "sites": [["Mg", "2a", 0, 0, 0], ["Ga", "2c", 0, 0, 0.5], ["Ga", "4i", 0.3349, 0, 0.1172], ["Ga", "4i", 0.3429, 0, 0.6089]], "relaxed_in": "r²SCAN", "starting_structure": "a calculated one from the Alexandria database"}, "values": {"mean_charges_e": {"Mg": 1.57, "Ga": -0.31}, "charges_of_unlike_sites_e": {"Ga1": -0.32, "Ga2": -0.35, "Ga3": -0.28}, "mean_basin_volumes_Å3": {"Mg": 6.5, "Ga": 20.5}}, "ground_state": {"method": "r²SCAN", "program": "our DFT code", "energy_above_hull_meV_per_atom": 102, "magnetic_order": "none"}, "run_times": {"this_property": ["Our DFT code, r²SCAN single point with Bader charges (6 atoms, 864 k-points): 23 s on 4 vCPUs (AMD EPYC)."]}}